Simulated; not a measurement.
{"formula": "La2Zr2O7", "space_group": "C2/m", "property": "surface energy and band edges", "of": {"face": "(1 1 1)", "termination": "O, with O at 0.42 Å and La at 0.55 Å beneath it as cut"}, "method": {"name": "r²SCAN on a slab, with HSE06 for the band edges that are marked so", "program": "dft", "known_error": "In our tests on ten faces, ionisation energies were on average 0.4 eV off in HSE06 and 0.8 in r²SCAN, and up to 1.1 and 1.7 too low (MgO), and seven faces' affinities 0.3 and 0.4 eV off on average, and up to 0.9 and 1.2; the surface energy is untested."}, "notes": ["The band edges are the crystal's own, and leave out the face's states in the gap.", "The cut breaks 3.7 La–O (2.35 Å) and 3.7 Zr–O (2.04 Å) bonds per nm², for the two new faces together.", "The slab is bare and stoichiometric. A learned potential (PET-OMat) chose its cut and starting positions, from which r²SCAN relaxed it, with its middle held. A reconstruction may have been missed.", "The remaining notes are on the crystal's structure and ground state.", "The gap in r²SCAN is typically 20 to 30% too narrow, by our tests."], "caution": "Some of these results are doubtful; see the notes after them.", "values": {"surface_energy_J_per_m2": 0.94, "ionisation_energy_eV": 5.92, "electron_affinity_eV": 1.32, "ionisation_energy_hse06_eV": 6.61, "electron_affinity_hse06_eV": 0.98, "gap_at_face_eV": 4.31, "filled_surface_states_above_valence_top_eV": 0.12, "empty_surface_states_below_conduction_bottom_eV": 0.17, "tensile_surface_stress_averaged_over_directions_N_per_m": 0.1, "outer_atoms_move_out_from_slab_middle_A": {"O": -0.08}}, "structure": {"cell": {"a": 7.189, "b": 10.04, "c": 5.651, "beta": 100.51}, "sites": [["La", "4g", 0, 0.3072, 0], ["Zr", "4i", 0.2531, 0, 0.4023], ["O", "2c", 0, 0, 0.5], ["O", "4i", 0.4412, 0, 0.7195], ["O", "8j", 0.2327, 0.1642, 0.2057]], "relaxed_in": "r²SCAN", "starting_structure": "a calculated one from the Alexandria database", "slab": {"atoms": 55, "thickness_A": 18.7, "surface_cell": {"a": 6.17, "b": 8.8, "gamma": 80.9}}}, "ground_state": {"method": "r²SCAN", "program": "dft", "energy_above_hull_meV_per_atom": 156, "magnetic_order": "none"}, "notes_on_the_results": {"notes": ["The lowest of the face's empty states lies only 1.48 eV under the vacuum level, and so may reach well outside the face.", "The remaining notes are on the crystal's structure and ground state.", "The crystal lies 156 meV per atom above another structure of this formula, a measured one (COD 2002248) in space group Fd-3m."]}, "run_times": {"this_property": ["The learned potential PET-OMat, first guess at the structure, which DFT may not use (11 atoms): 9 s on 4 vCPUs (AMD EPYC).", "The learned potential PET-OMat, screening and relaxations of candidate slabs, 3 runs (at most 128 atoms): from 42 s (1 face) to 13 min (14 faces) on 16 vCPUs, summing to 16 min.", "r²SCAN relaxation in a fixed cell, 6 runs (cell with vacuum): from 14 s (33 atoms, 9 k-points, 5 steps) to 39 s (55 atoms, 6 k-points, 8 steps) on 16 vCPUs (AMD EPYC), summing to 2.2 min.", "r²SCAN single point, 6 runs (cell with vacuum): from 9 s (33 atoms, 12 k-points) to 30 s (55 atoms, 12 k-points) on 16 vCPUs (AMD EPYC), summing to 1.7 min.", "r²SCAN single point, 6 runs: from 10 s (11 atoms, 84 k-points) to 24 s (33 atoms, 4 k-points, cell with vacuum) on 4 vCPUs (AMD EPYC), summing to 96 s.", "r²SCAN single point with band energies, 3 runs (cell with vacuum): from 36 s (44 atoms, 12 k-points, bands at 29 k-points) to 74 s (55 atoms, 12 k-points, bands at 20 k-points) on 16 vCPUs (AMD EPYC), summing to 2.5 min.", "r²SCAN single point with band energies, 2 runs (11 atoms, bands at 1 k-point): 6 s (30 k-points) and 7 s (36 k-points) on 4 vCPUs (AMD EPYC).", "HSE06 single point with band energies (11 atoms, 30 k-points, bands at 3 k-points): 14 s on 16 vCPUs (AMD EPYC).", "HSE06 single point, 3 runs (cell with vacuum): from 23 s (22 atoms, 6 k-points) to 33 s (33 atoms, 6 k-points) on 16 vCPUs (AMD EPYC), summing to 88 s.", "Together these used 6.4 vCPU-hours.", "These runs were for 3 cuts of its faces together."]}}